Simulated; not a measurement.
{"formula": "Sr3Ag4Au4", "space_group": "Immm", "property": "electric field gradients and quadrupole couplings", "method": {"name": "r²SCAN", "program": "dft", "known_error": "These runs use's own PAW data, which differ from the ground state's."}, "notes": ["The gradients are for atoms at rest. Vzz is the tensor's principal value of largest size. A coupling is the size of eQVzz/h, for the isotope's tabulated quadrupole moment Q (Stone, IAEA, INDC(NDS)-0833, 2021). A site's number counts its element's sites in the structure's order.", "Spin–orbit coupling is left out, which can move the gradients at and beside Au. In our tests it moved some heavy elements' by next to nothing, and Bi's in Bi₂Se₃ by over half."], "caution": "Some of these results are doubtful; see the notes after them.", "structure": {"cell": {"a": 4.035, "b": 4.528, "c": 29.549}, "sites": [["Sr", "2a", 0, 0, 0], ["Sr", "4j", 0.5, 0, 0.3542], ["Ag", "4i", 0, 0, 0.2544], ["Ag", "4j", 0.5, 0, 0.0969], ["Au", "4i", 0, 0, 0.4534], ["Au", "4j", 0.5, 0, 0.1883]], "relaxed_in": "r²SCAN", "starting_structure": "a calculated one from the Alexandria database"}, "values": {"sites": {"Sr1": {"Vzz_1e21_V_per_m2": 1.78, "asymmetry": 0.88, "isotope": "87Sr", "quadrupole_coupling_size_MHz": 13.1, "highest_NQR_line_MHz": 2.04}, "Sr2": {"Vzz_1e21_V_per_m2": 2.28, "asymmetry": 0.03, "isotope": "87Sr", "quadrupole_coupling_size_MHz": 16.8, "highest_NQR_line_MHz": 2.8}, "Ag1": {"Vzz_1e21_V_per_m2": 1.89, "asymmetry": 0.96}, "Ag2": {"Vzz_1e21_V_per_m2": 11.9, "asymmetry": 0.78}, "Au1": {"Vzz_1e21_V_per_m2": 24.0, "asymmetry": 0.08, "Vzz_axis": "along a", "isotope": "197Au", "quadrupole_coupling_size_MHz": 317, "highest_NQR_line_MHz": 159}, "Au2": {"Vzz_1e21_V_per_m2": -21.8, "asymmetry": 0.53, "Vzz_axis": "along c (towards a neighbouring Ag)", "isotope": "197Au", "quadrupole_coupling_size_MHz": 288, "highest_NQR_line_MHz": 151}}}, "ground_state": {"method": "r²SCAN", "program": "dft", "energy_above_hull_meV_per_atom": 40, "magnetic_order": "none"}, "notes_on_the_results": {"notes": ["By Löwdin's projections in the DFT code, Au1's d orbitals hold 9.76 electrons, and dxy + dx²−y² − (dxz + dyz)/2 − dz² is −0.02, with z along the axis of Vzz; Au2's d orbitals hold 9.75 electrons, and dxy + dx²−y² − (dxz + dyz)/2 − dz² is +0.01, with z along the axis of Vzz. These counts move charge from anions to cations, so they compare only between sites with like neighbours, and to about 0.03 electron. A positive imbalance makes Vzz more positive, but uneven p orbitals, which aren't counted, often outweigh it.", "The gradient at Au1 and Au2 is less sure than the known error says. Those of linear gold(I) were 11 to 38% too small, and those of square-planar gold(III) up to 1.9 mm/s off, most of all where the measured one is near zero.", "At Sr1, Sr2, Ag1 and Ag2, a coarser mesh of k-points may change the gradient by up to a quarter, or by 0.04 × 10²¹ V/m² where it is small.", "Where the asymmetry is near 1, Vzz's sign and axis say little."]}, "run_times": {"this_property": ["r²SCAN single point with electric field gradients (11 atoms, 880 k-points): 2.8 min on 4 vCPUs (Intel Xeon).", "r²SCAN single point with electric field gradients on a coarser k-mesh as a check (11 atoms, 392 k-points): 2.0 min on 4 vCPUs (Intel Xeon).", "r²SCAN single point (11 atoms, 392 k-points): 23 s on 16 vCPUs (AMD EPYC).", "Together these used 25 vCPU-minutes."]}}